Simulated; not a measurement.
{"formula": "SrCaPd5As2", "space_group": "P4/mmm", "property": "Bader charges", "method": {"name": "r²SCAN, with Bader's analysis of the density", "program": "our DFT code", "known_error": "In our tests on over 100 crystals, our DFT code's and VASP's mean charges of an element differed by 0.01 e in the median, and by about 0.3 e at most, in perchlorates, where our DFT code's match a calculation with all the electrons."}, "notes": ["A Bader charge is not an oxidation state: in a salt it's usually smaller, and in an alloy it also counts how the atoms share the space.", "Our own script averages the atoms' charges, and gives any maximum of the density on a bond between two like atoms of a non-metal or metalloid to those atoms.", "Electrons between the atoms, as in an electride, count as an atom's unless the density has a maximum there."], "structure": {"cell": {"a": 4.432, "c": 8.645}, "sites": [["Sr", "1a", 0, 0, 0], ["Ca", "1b", 0, 0, 0.5], ["Pd", "1d", 0.5, 0.5, 0.5], ["Pd", "4i", 0, 0.5, 0.283], ["As", "2h", 0.5, 0.5, 0.1613]], "relaxed_in": "r²SCAN", "starting_structure": "a calculated one from the Alexandria database"}, "values": {"mean_charges_e": {"Sr": 1.45, "Ca": 1.36, "Pd": -0.45, "As": -0.27}, "mean_basin_volumes_Å3": {"Sr": 18.2, "Ca": 12.0, "Pd": 20.0, "As": 19.8}}, "ground_state": {"method": "r²SCAN", "program": "our DFT code", "energy_above_hull_meV_per_atom": 44, "magnetic_order": "none"}, "run_times": {"this_property": ["Our DFT code, r²SCAN single point with Bader charges (9 atoms, 512 k-points): 21 s on 4 vCPUs (AMD EPYC)."]}}